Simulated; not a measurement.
{"formula": "La2AgIn3", "space_group": "P3m1", "property": "orbital make-up of the electronic states", "method": {"name": "r²SCAN, with Löwdin's projections of the states", "program": "our DFT code", "known_error": "In our tests on 61 crystals, our DFT code and VASP agreed within 0.05 eV on a centre and 1 point on a share nine times in ten, but another choice of orbitals often changes a share by 10 to 60% of itself, and typically moves a centre by 0.1 eV, or by 0.3 for an early metal's d and 0.7 for a metal's p."}, "notes": ["Our DFT code projects the states on free atoms' orbitals, made orthogonal by Löwdin's method, and our own script averages over energy, so counts and shares are approximate.", "A shell's centre is the mean energy of the middle 80% of its filled states, over all its element's atoms, and its marks are the means around their 10% and 90% points. Its count includes its share of the bonds, so a formally empty shell has one too.", "Energies are from the Fermi level, and states are counted down to −12 eV, or −17 for La 5d, In 5s and In 5p. A shell may have gaps between its marks, so its centre is a mean and needn't be a level. Weight in a distant band can pull a mark far out, and the centre too.", "Densities of states are of both spins, and are converged to about 5%, except beside narrow peaks and in dips. Those at the Fermi level are averaged over about 0.1 eV, so beside a steep edge they take in its tail.", "The rest of the states lies in shells that aren't named, such as most elements' outer s, or in no orbital, as between the atoms. Most metals' empty p shells aren't projected on, so their neighbours' counts and shares take in part of that weight.", "The d shell of La is wide enough to take in part of the neighbours' states, so its weight in the filled states and at the Fermi level can be too high.", "The f shell of La is empty in the free atom, so its count is mixed in from other states, and its weight in the filled states and at the Fermi level depends much on the projection.", "These states are calculated without spin–orbit coupling, which would split In 5p."], "structure": {"cell": {"a": 4.916, "c": 7.986}, "sites": [["La", "1a", 0, 0, 0], ["La", "1a", 0, 0, 0.4683], ["Ag", "1b", "1/3", "2/3", 0.1972], ["In", "1b", "1/3", "2/3", 0.7862], ["In", "1c", "2/3", "1/3", 0.2569], ["In", "1c", "2/3", "1/3", 0.6806]], "relaxed_in": "r²SCAN", "starting_structure": "a calculated one, made by putting other elements into a structure from the Materials Project or the Crystallography Open Database and relaxing it with the learned potential PET-OMat"}, "values": {"filled_shells": {"La 5d": {"electrons_per_atom": 2.1, "centre_eV": -2.09, "lower_mark_eV": -5.8, "upper_mark_eV": -0.5}, "La 4f": {"electrons_per_atom": 0.1, "centre_eV": -1.45, "lower_mark_eV": -4.5, "upper_mark_eV": -0.5}, "Ag 4d": {"electrons_per_atom": 9.7, "centre_eV": -4.92, "lower_mark_eV": -5.4, "upper_mark_eV": -4.4}, "In 5s": {"electrons_per_atom": 1.1, "centre_eV": -5.79, "lower_mark_eV": -7.5, "upper_mark_eV": -2.9}, "In 5p": {"electrons_per_atom": 2.2, "centre_eV": -2.11, "lower_mark_eV": -5.6, "upper_mark_eV": -0.6}}, "states_at_the_fermi_level_per_eV_per_atom": 0.12, "mean_states_per_eV_per_atom_in_ranges_from_the_fermi_level": {"−1.5 to 0 eV": 0.6, "−0.3 to 0 eV": 0.089, "0 to 0.3 eV": 0.3, "0 to 1.5 eV": 0.78}, "shares_at_the_fermi_level_percent": {"La 5d": 59, "In 5p": 26, "La 4f": 5, "Ag 4d": 2, "In 5s": 2, "the rest": 6}, "states_at_the_fermi_level_per_eV_per_atom_of_its_element": {"La 5d": 0.22, "La 4f": 0.017, "Ag 4d": 0.017, "In 5s": 0.005, "In 5p": 0.064}}, "ground_state": {"method": "r²SCAN", "program": "our DFT code", "energy_above_hull_meV_per_atom": 0, "magnetic_order": "none"}, "notes_on_the_results": {"notes": ["Within 1.5 eV of the Fermi level the density of states, per eV and atom and averaged over about 0.1 eV, is highest (2.16) at the upper end of that range. Within 1.5 eV of the Fermi level it is lowest (0.077) at −0.10 eV."]}, "run_times": {"this_property": ["Our DFT code, r²SCAN single point with density of states (6 atoms, 320 k-points, 2,304-point k-mesh for the density of states): 19 s on 16 vCPUs (AMD EPYC)."]}}